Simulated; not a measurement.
{"formula": "MnGeS4", "space_group": "C2/m", "property": "relaxed structure and formation energy", "method": {"name": "r²SCAN+rVV10", "program": "dft", "known_error": "On layered crystals in our tests, it missed measured formation enthalpies by 0.08 eV per atom and volumes by 1.9% on average. Its competing phases and elements may have used one too. Put on one zero, their energies agreed within 0.13 meV per atom in nine of ten, but about one magnetic run in fifty ended in another state."}, "notes": ["A learned potential took the relaxation's first steps, and DFT finished it. No distortion of lower symmetry was looked for, except any that an order of spins or orbitals brings, so the crystal may be unstable against one.", "The hull is built from a list of measured and predicted phases of these elements, in the same method. Most of those were relaxed by a learned potential and then loosely by DFT, which in a few left the potential's cell as it was.", "In our tests the cohesive energies of 22 transition metals missed by 0.4 eV per atom on average, and a compound carries its elements' errors in proportion.", "A label such as S1 counts that element's sites, in the structure's order.", "Our list of phases has no other structure of this formula, so none was compared.", "Its gap is called direct or indirect in the zone of the magnetic cell, which is twice as large as the crystal's primitive cell and folds its bands.", "Without a U, the gap in r²SCAN+rVV10 of a compound with moments on an open d shell can be several times too narrow.", "r²SCAN+rVV10 can choose the wrong magnetic order, or give one to a crystal that really has none."], "values": {"formation_energy_eV_per_atom": -0.541, "energy_above_hull_meV_per_atom": 58, "cohesive_energy_eV_per_atom": 3.85, "band_gap_eV": 0.38, "gap_is_direct": false, "least_direct_gap_eV": 0.87, "density_g_per_cm3": 3.71, "volume_Å3_per_atom": 19.1, "magnetic_order": "antiferromagnetic", "kind_of_order_is_decided_in_this_method": true, "net_moment_μB_per_formula_unit": 0.0, "dimensions_of_bonding": 2, "is_polar": false, "nearest_neighbours_Å": {"Mn–S": 2.35, "Ge–S": 2.39}, "neighbours": {"Mn": "6 S at 2.35 Å [MnS₆ octahedron]", "Ge": "6 S at 2.39 Å [GeS₆ octahedron]", "S1": "1 Mn at 2.35 Å and 2 Ge at 2.39 Å", "S2": "2 Mn at 2.35 Å and 1 Ge at 2.39 Å"}, "shortest_distances_of_other_pairs_Å": {"Mn–Mn": 3.39, "Ge–Ge": 3.39, "Mn–Ge": 3.39}, "lowest_mixture_of_other_formulas": [{"formula": "GeS2", "space_group": "I-42d", "share_of_atoms": 0.5, "formation_energy_eV_per_atom": -0.399, "structure_is_from": "the Materials Project"}, {"formula": "MnS2", "space_group": "P-3m1", "share_of_atoms": 0.5, "formation_energy_eV_per_atom": -0.8, "structure_is_by_analogy": true}], "energy_above_that_mixture_meV_per_atom": 58}, "structure": {"cell": {"a": 12.874, "b": 3.387, "c": 5.877, "beta": 116.56}, "sites": [["Mn", "2a", 0, 0, 0], ["Ge", "2d", 0, 0.5, 0.5], ["S", "4i", 0.1171, 0, 0.4422], ["S", "4i", 0.3849, 0, 0.0488]], "relaxed_in": "r²SCAN+rVV10", "before_relaxation": {"source": "a calculated one from the Alexandria database", "space_group": "C2/m", "cell": {"a": 14.223, "b": 3.358, "c": 5.973, "beta": 113.78}, "sites": [["Mn", "2a", 0, 0, 0], ["Ge", "2d", 0, 0.5, 0.5], ["S", "4i", 0.1046, 0, 0.419], ["S", "4i", 0.3979, 0, 0.0635]]}}, "notes_on_the_results": {"notes": ["Through its 6 S, Mn shares edges with 2 Mn and 4 Ge. Through its 6 S, Ge shares edges with 4 Mn and 2 Ge.", "The strongest bonds, judged by their lengths, form layers, and the shortest contact between those is S–S at 3.60 Å.", "The formation energy is relative to antiferromagnetic δ-Mn (lower in r²SCAN+rVV10 than its usual form), diamond Ge and orthorhombic S₈."]}, "run_times": {"relaxation_and_ground_state": ["The learned potential PET-OMat, first guess at the structure, which DFT may not use (6 atoms): 14 s on 4 vCPUs (AMD EPYC).", "r²SCAN+rVV10 single point, 3 runs (6 atoms): from 11 s (64 k-points, spin-polarised) to 15 s (288 k-points, light settings) on 4 vCPUs (AMD EPYC), summing to 40 s.", "r²SCAN+rVV10 single point, 18 runs (spin-polarised, light settings): from 6 s (6 atoms, 324 k-points) to 18 s (24 atoms, 100 k-points) on 16 vCPUs (AMD EPYC), summing to 2.8 min.", "r²SCAN+rVV10 relaxation, 6 runs (spin-polarised): from 12 s (6 atoms, 384 k-points, 5 steps) to 26 s (6 atoms, 960 k-points, 6 steps) on 16 vCPUs (AMD EPYC), summing to 1.9 min.", "r²SCAN+rVV10 single point with band energies, 3 runs (12 atoms, 480 k-points, spin-polarised): from 16 s (bands at 15 k-points) to 27 s (bands at 169 k-points) on 16 vCPUs (AMD EPYC), summing to 60 s.", "Together these used 95 vCPU-minutes."]}}